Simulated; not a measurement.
{"formula": "La8RuIr2Pt", "space_group": "P2/m", "property": "Bader charges", "method": {"name": "r²SCAN, with Bader's analysis of the density", "program": "our DFT code", "known_error": "In our tests on over 100 crystals, our DFT code's and VASP's mean charges of an element differed by 0.01 e in the median, and by about 0.3 e at most, in perchlorates, where our DFT code's match a calculation with all the electrons."}, "notes": ["Sites are numbered by element in the order of the structure's list, and are given only where an element's atoms differ by 0.05 e or more.", "A Bader charge is not an oxidation state: in a salt it's usually smaller, and in an alloy it also counts how the atoms share the space.", "Our own script averages the atoms' charges, and gives any maximum of the density on a bond between two like atoms of a non-metal or metalloid to those atoms.", "Electrons between the atoms, as in an electride, count as an atom's unless the density has a maximum there.", "The values leave out spin–orbit coupling."], "structure": {"cell": {"a": 6.812, "b": 8.64, "c": 6.865, "beta": 90.49}, "sites": [["La", "2m", 0.2823, 0, 0.6728], ["La", "2n", 0.2894, 0.5, 0.6663], ["La", "4o", 0.2165, 0.2406, 0.1713], ["Ru", "1a", 0, 0, 0], ["Ir", "2l", 0.5, 0.2496, 0.5], ["Pt", "1b", 0, 0.5, 0]], "relaxed_in": "r²SCAN", "starting_structure": "a calculated one from the Alexandria database"}, "values": {"mean_charges_e": {"La": 1.11, "Ru": -2.12, "Ir": -2.29, "Pt": -2.17}, "charges_of_unlike_sites_e": {"La1": 1.08, "La2": 1.17, "La3": 1.09}, "mean_basin_volumes_Å3": {"La": 31.0, "Ru": 36.8, "Ir": 39.4, "Pt": 40.7}}, "ground_state": {"method": "r²SCAN", "program": "our DFT code", "energy_above_hull_meV_per_atom": 27, "magnetic_order": "none"}, "run_times": {"this_property": ["Our DFT code, r²SCAN single point with Bader charges (12 atoms, 200 k-points): 25 s on 16 vCPUs (AMD EPYC)."]}}